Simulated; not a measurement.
{"formula": "KTl5Br6", "space_group": "C2/m", "property": "effective masses", "method": {"name": "r²SCAN+rVV10 without spin–orbit coupling or phonons, as the bare bands' conductivity masses, averaged over each edge's carriers at 300 K", "program": "The DFT code and BoltzTraP2 26.3.1", "known_error": "Without spin–orbit coupling, masses in compounds of Tl, Pb, Bi, Po or At can be far off, and in our tests on two lead chalcogenides were about four times the measured ones or more."}, "notes": ["A carrier's mass is the harmonic mean over directions.", "The distance to the next band is the least at one k-point, among the states within 0.1 eV of the edge.", "Spin–orbit coupling on its heavy atoms can change the masses markedly.", "Coordinates of k are in the reciprocal axes of the conventional cell.", "The remaining notes are on the crystal's structure and ground state.", "Without spin–orbit coupling, the gap in r²SCAN+rVV10 of a halide of Tl or Pb is typically about 10% too narrow.", "With spin–orbit coupling a gap in r²SCAN+rVV10 is usually too narrow, so it needn't be nearer the real one than the gap without."], "values": {"electron_mass_mₑ": 0.4, "electron_masses_by_direction_mₑ": {"at 28° from c": 0.38, "at 28° from the normal to the bc plane": 0.41, "along b": 0.42}, "electron_density_of_states_mass_mₑ": 0.88, "effective_density_of_conduction_states_at_300_K_per_cm3": 2.1e+19, "conduction_bottom_at": "zone-boundary point k = (0.5, 0.5, −0.5)", "distance_to_the_next_conduction_band_eV": 0.75, "hole_mass_mₑ": 0.75, "hole_masses_by_direction_mₑ": {"at 29° from c": 0.54, "at 29° from the normal to the bc plane": 0.73, "along b": 1.3}, "hole_density_of_states_mass_mₑ": 1.3, "effective_density_of_valence_states_at_300_K_per_cm3": 3.8e+19, "valence_top_at": "zone-boundary point k = (0, 1, 0)", "distance_to_the_next_valence_band_eV": 0.21}, "structure": {"cell": {"a": 8.081, "b": 13.973, "c": 8.071, "beta": 109.43}, "sites": [["K", "2a", 0, 0, 0], ["Tl", "2d", 0, 0.5, 0.5], ["Tl", "4g", 0, 0.3341, 0], ["Tl", "4h", 0, 0.1684, 0.5], ["Br", "4i", 0.2439, 0, 0.7492], ["Br", "8j", 0.2455, 0.1642, 0.2455]], "relaxed_in": "r²SCAN+rVV10", "starting_structure": "a calculated one from the Alexandria database"}, "ground_state": {"method": "r²SCAN+rVV10", "program": "dft", "energy_above_hull_meV_per_atom": 28, "magnetic_order": "none"}, "run_times": {"this_property": ["r²SCAN+rVV10 single point with band energies, 6 runs (12 atoms, 3×3×3 k-mesh): from 6 s (bands at 39 k-points) to 52 s (bands at 320 k-points) on 16 vCPUs, summing to 3.0 min.", "BoltzTraP2, band interpolation and Boltzmann transport (12 atoms, 4 bands, 594 irreducible k-points): 26 s on 4 vCPUs (AMD EPYC).", "Together these used 49 vCPU-minutes."]}}